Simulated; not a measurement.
{"formula": "NiFeSe4", "space_group": "C2/m", "property": "band gap", "method": {"name": "HSE06, without phonons or spin–orbit coupling", "program": "dft", "known_error": "In our tests HSE06 left no gap in two magnets that are measured to have one of about 1 eV or more."}, "notes": ["The calculation keeps the crystal's symmetry, so it could miss a gap that needs orbitals or charges to order, or atoms to pair.", "The remaining notes are on the crystal's structure and ground state.", "A non-collinear magnetic order, of which none was calculated, may be lower.", "Without a U, r²SCAN+rVV10 can turn an insulating sulfide or selenide with moments into a metal, as r²SCAN did GaV₄S₈ in our tests, though most such metals had no gap in HSE06 either.", "r²SCAN+rVV10 can give a metal moments that are too large, or that the real one lacks, and can choose the wrong order."], "caution": "Some of these results are doubtful; see the notes after them.", "structure": {"cell": {"a": 12.023, "b": 3.474, "c": 6.154, "beta": 119.69}, "sites": [["Ni", "2a", 0, 0, 0], ["Fe", "2d", 0, 0.5, 0.5], ["Se", "4i", 0.1219, 0, 0.787], ["Se", "4i", 0.38, 0, 0.7156]], "relaxed_in": "r²SCAN+rVV10", "starting_structure": "a calculated one from the Alexandria database"}, "values": {"band_gap_eV": 0.0}, "ground_state": {"method": "r²SCAN+rVV10", "program": "dft", "energy_above_hull_meV_per_atom": 55, "band_gap_eV": 0.0, "magnetic_order": "antiferromagnetic"}, "notes_on_the_results": {"notes": ["HSE06's state is the lower of two that were found with the d or f orbitals filled differently, by 8 meV per atom.", "The moments change markedly in HSE06: one on Ni is 0.65 μB, against 0.22 μB in r²SCAN+rVV10.", "The remaining notes are on the crystal's structure and ground state.", "Another structure of this formula, one from the Materials Project in space group P2_1/c, lies 48 meV per atom below the crystal."]}, "run_times": {"this_property": ["HSE06 single point with band energies, 2 runs (12 atoms, 72 k-points, bands at 10 k-points, spin-polarised): 92 s to 2.7 min each on 16 vCPUs (AMD EPYC).", "PBEsol+U single point, 4 runs (12 atoms, 18 k-points, spin-polarised): 8 to 12 s each on 4 vCPUs, summing to 39 s.", "PBEsol+U search for the lowest filling of the orbitals (12 atoms, 18 k-points, spin-polarised, light settings): 4.3 min on 4 vCPUs (Intel Xeon).", "Together these used 88 vCPU-minutes."]}}